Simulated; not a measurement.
{"property": "XPS core-level shifts at a defect", "host": "crystalline InGaZnO₄, with Ga and Zn ordered in rows", "formula": "InGaZnO4", "space_group": "P2/m", "defect": "Hg on a site of Ga", "symbol": "Hg_Ga(-1)", "charge": -1, "series": ["Core-level shifts of the host's atoms around a guest on a site of Ga in crystalline InGaZnO₄, with Ga and Zn ordered in rows"], "method": "Every value is calculated by DFT, and not measured, in the plane-wave PAW program VASP 6.6.1. The cell has 168 sites, on a lattice from r²SCAN in our DFT code, with one mean-value k-point, a cutoff of 410 eV, a finer grid for the density than usual and the PAW files Ga_d_GW, Hg, In_d, O and Zn. The start is the lowest state of this charge in an earlier search of many sites, shapes and spins, in r²SCAN and HSE06. Its relaxation is in the meta-GGA r²SCAN, as a closed shell. That state's bonds, charges and core levels are used to choose at most three atoms, within 5.5 Å of the defect. On that structure, r²SCAN, the screened hybrid HSE06 and the GGA PBEsol give each one's binding energy as the difference of two total energies (ΔSCF), without and with a whole core hole. Its electron leaves the cell, the valence electrons relax, and the atoms and the other core electrons are held. The hole has no spin, and there is no spin–orbit coupling. Such an energy holds a constant of the PAW file, so only its shift is given, from a reference in the same supercell. Our own code aligns each cell with the perfect one by its far atoms' core levels, and takes out the potential of a charged defect's images, as Kumagai and Oba's point charges (Phys. Rev. B 89, 195205) in the crystal's calculated static permittivity. Bader charges are from critic2, with the smooth valence density summed in the whole density's basins, so they can differ from all-electron ones. The warm-ups start from neutral atoms' density, which in a charged cell draws a harmless warning from VASP's mixer (BRMIX).", "definitions": "A positive shift is to a higher binding energy. It's that between two peaks of one sample, with one Fermi level, in the limit of few defects. A defect that moves the Fermi level also moves all the peaks together, which isn't counted. A charged defect's own potential is counted, with no screening by free carriers or by a nearby defect of the other sign. The initial-state part is from the Kohn–Sham core level in the ground state, and the screening part is the rest, which is negative where the electrons screen the hole better than at the reference. The final state is the one that an SCF with a closed shell reached, and there are no satellites, widths or intensities. Few atoms lie beside a dilute defect, so a shift doesn't show that its peak could be seen. A small v is a vacancy.", "lab_check": "This method missed its lab check, whose mark was a mean miss of 25%. On 36 shifts of a host's atom with one or two known bonds changed, r²SCAN's mean miss was 0.63 eV, or 56% of the measured shifts' mean size (59% in HSE06 and 52% in PBEsol). Of the 34 that were measured at 0.3 eV or more, it gave 33 the right sign and 1 almost no shift, but it gave the smaller shift of Si–H in silicon the wrong sign. All are lines of O, C, Si, Ge or As, so no metal's line was checked, and none was measured at a lone defect in a bulk crystal. They are of the same bond at a surface, at an interface or in a film, where its strain, screening and charge differ. Our shift was too large in 13 of the 14 where our defect was charged (mostly O–H), and too small in 15 of the 22 where it was neutral. On 6 shifts between two forms of a guest, mostly in heavily doped or implanted samples, r²SCAN's mean miss was 2.55 eV (89%), with every sign right. Most of that miss is from two shifts in SiO₂ between forms of opposite charge, which it made about 2.5 times too large.", "known_error": "In our tests in r²SCAN, a cell about twice as large moved 35 shifts at 16 charged defects by a mean 0.02 eV (1.5% of their mean size) and at most 0.08, and 12 shifts at 6 neutral ones by a mean 0.04 eV (6%) and at most 0.15, at a deep defect in silicon. A cutoff of 600 eV with harder PAW files for the light elements moved 20 shifts by a mean 0.01 eV (0.7%). Like atoms' core levels in the perfect cells differ by up to 0.04 eV, and mostly by under 0.01, so a shift of under 0.1 eV means little. Searching 47 defects again, with three times the random moves, found a state that was over 0.1 eV lower at 5 of their 154 stable charges (3%), all in oxides.", "notes": ["Hg's own line isn't given, as this defect is the reference for Hg's other forms in this crystal."], "lines": [{"line": "O 1s", "atom": "O5", "which": "the O whose bonds the defect changes most, or one of several such, which is on or near a site of its own, 2.3 Å from the nearest part of the defect", "neighbours_in_r²SCAN": "1 Ga at 1.83 Å, 2 Zn at 1.92 to 2.12 Å and 1 Hg at 2.27 Å", "Bader_charge_in_r²SCAN_e": -1.24, "against": "the line of O on the same kind of site in the perfect crystal", "shift_eV": {"r²SCAN": -1.0, "HSE06": -1.0, "PBEsol": -0.92}, "shift_from_the_mean_line_of_all_its_sites_eV": {"r²SCAN": -0.73, "HSE06": -0.73, "PBEsol": -0.66}, "agreement_between_methods": "The three methods agree on the sign. They span 0.08 eV, or 8% of their mean size.", "parts_in_r²SCAN_eV": {"initial_state": -0.75, "screening": -0.25}, "alignment_and_images_included_in_r²SCAN_eV": -0.28, "reference_sites_in_r²SCAN": [{"share": 0.25, "neighbours": "2 Ga at 1.88 to 2.15 Å and 2 Zn at 1.97 to 1.98 Å", "Bader_charge_e": -1.3, "shift_from_the_mean_eV": 0.07}, {"is_this_atom's": true, "share": 0.25, "neighbours": "2 Ga at 1.89 to 1.90 Å and 2 Zn at 1.99 to 2.34 Å", "Bader_charge_e": -1.3, "shift_from_the_mean_eV": 0.27}, {"share": 0.25, "neighbours": "1 Zn at 1.98 Å and 3 In at 2.15 to 2.17 Å", "Bader_charge_e": -1.28, "shift_from_the_mean_eV": -0.24}, {"share": 0.25, "neighbours": "1 Ga at 1.94 Å and 3 In at 2.21 to 2.23 Å", "Bader_charge_e": -1.3, "shift_from_the_mean_eV": -0.1}]}, {"line": "Ga 2p", "atom": "Ga7", "which": "of the Ga at and around the defect, the one with the largest initial-state shift, which is on or near a site of its own, 3.2 Å from the nearest part of the defect", "neighbours_in_r²SCAN": "5 O at 1.88 to 1.97 Å", "Bader_charge_in_r²SCAN_e": 1.93, "against": "the line of Ga in the perfect crystal", "shift_eV": {"r²SCAN": -0.63, "HSE06": -0.65, "PBEsol": -0.59}, "agreement_between_methods": "The three methods agree on the sign. They span 0.06 eV, or 10% of their mean size.", "parts_in_r²SCAN_eV": {"initial_state": -0.61, "screening": -0.02}, "alignment_and_images_included_in_r²SCAN_eV": -0.27, "reference_sites_in_r²SCAN": [{"neighbours": "5 O at 1.88 to 2.15 Å", "Bader_charge_e": 1.93}]}, {"line": "Zn 2p", "atom": "Zn9", "which": "of the Zn at and around the defect, the one with the largest initial-state shift, which is on or near a site of its own, 3.2 Å from the nearest part of the defect", "neighbours_in_r²SCAN": "5 O at 1.99 to 2.12 Å", "Bader_charge_in_r²SCAN_e": 1.34, "against": "the line of Zn in the perfect crystal", "shift_eV": {"r²SCAN": -0.56, "HSE06": -0.58, "PBEsol": -0.53}, "agreement_between_methods": "The three methods agree on the sign. They span 0.05 eV, or 9% of their mean size.", "parts_in_r²SCAN_eV": {"initial_state": -0.56, "screening": 0.0}, "alignment_and_images_included_in_r²SCAN_eV": -0.27, "reference_sites_in_r²SCAN": [{"neighbours": "5 O at 1.97 to 2.34 Å", "Bader_charge_e": 1.33}]}], "structure_in_r²SCAN": {"shape": "One Hg lies on a 5-fold site of Ga, with 5 O at 2.16 to 2.41 Å.", "largest_force_eV_per_Å": 0.02, "triplet_above_the_closed_shell_at_this_structure_and_k_point_eV": 2.32, "nearest_and_most_shifted_atoms": {"columns": "atom, x, y and z (Å from the defect's middle), Bader charge (e), and initial-state shift (eV; Ga 2p, In 3d, O 1s and Zn 2p) from its own site in the perfect crystal, or for one of the defect's own atoms from its reference", "rows": ["Hg1 0.000 0.000 0.000 +1.00 –", "O2 -0.012 0.004 2.165 -1.21 -0.27", "O3 1.902 1.099 -0.541 -1.23 -0.70", "O4 0.035 -2.220 -0.442 -1.24 -0.74", "O5 -1.907 1.145 -0.430 -1.24 -0.75", "O6 0.060 0.039 -2.404 -1.27 -0.61", "Ga7 1.686 0.978 -2.498 +1.93 -0.61", "Zn8 -1.692 0.980 -2.534 +1.35 -0.55", "Zn9 -0.001 -1.948 -2.544 +1.34 -0.56", "Zn10 3.349 -0.007 0.050 +1.32 -0.38", "Zn11 1.675 2.910 0.043 +1.32 -0.39", "Zn12 -1.701 -2.897 0.027 +1.32 -0.43", "Ga13 1.687 -2.909 -0.052 +1.91 -0.45", "Zn14 -3.364 -0.017 0.037 +1.32 -0.42", "Ga15 -1.680 2.925 -0.048 +1.91 -0.46", "In16 0.000 -1.914 3.108 +1.94 -0.29", "O17 -1.620 2.967 -2.295 -1.31 -0.60", "O18 1.754 -2.882 -2.313 -1.31 -0.62", "O19 3.300 -0.068 -2.424 -1.31 -0.59"]}, "primitive_cell_Å": ["6.6346 0.0248 0.0275", "-1.6479 2.8543 0.0000", "1.6985 0.9806 8.6074"], "supercell_matrix": [[-2, -3, 1], [0, 3, -1], [-1, -3, -1]], "nearest_image_Å": 13.2}, "run_times": ["r²SCAN relaxation in VASP, with core levels and a triplet's single point (168 atoms): 2,231 s on 16 vCPUs (Intel Xeon).", "r²SCAN relaxation of the perfect cell in VASP, with core levels (168 atoms): 1,183 s on 16 vCPUs (AMD EPYC).", "r²SCAN single point in VASP, and its Bader charges in critic2, 2 runs (168 atoms): 760 to 1,454 s each on 16 vCPUs (AMD EPYC).", "r²SCAN single points without a core hole and with each, in VASP, from a semilocal warm-up, 4 runs (168 atoms): 829 to 2,516 s each on 16 vCPUs (AMD EPYC, Intel Xeon).", "HSE06 single point without a core hole, in VASP, from a semilocal warm-up, 2 runs (168 atoms): 3,143 to 3,777 s each on 16 vCPUs (AMD EPYC).", "HSE06 single point with a core hole, in VASP, from a semilocal warm-up, 9 runs (168 atoms): 2,747 to 4,372 s each on 16 vCPUs (AMD EPYC, Intel Xeon).", "PBEsol single points without a core hole and with each, in VASP, from a semilocal warm-up, 4 runs (168 atoms): 487 to 3,202 s each on 16 vCPUs (AMD EPYC, Intel Xeon).", "PBEsol single point without a core hole, in VASP, from a semilocal warm-up (168 atoms): 293 s on 16 vCPUs (AMD EPYC)."]}